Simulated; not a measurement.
{"formula": "Rb4CdV5O15Cl", "space_group": "P4", "property": "surface energy and band edges", "of": {"face": "(1 1 1)", "terminations": ["O (out of VO2), with O (out of Rb2O3) at 0.88 Å, V at 1.20 Å and O at 1.86 Å beneath it as cut", "Cd, with Rb2O2 (out of Rb2O3) at 0.26 Å, O at 0.73 Å, VO (out of VO2) at 1.17 Å and Rb at 1.71 Å beneath it as cut"]}, "method": {"name": "r²SCAN on a slab", "program": "dft"}, "notes": ["The cut isn't flat, but goes round some atoms.", "The slab's two sides differ, so its energy and stress are their means, and any pair of numbers is in the order of the terminations.", "The slab is bare and stoichiometric. A learned potential (PET-OMat) chose its cut.", "The remaining notes are on the crystal's structure and ground state.", "In our tests on thirteen oxides of pentavalent V, the gap in r²SCAN was from 13% narrower than the measured one to 30% wider, and more often wider."], "caution": "Some of these results are doubtful; see the notes after them.", "structure": {"cell": {"a": 9.14, "c": 5.579}, "sites": [["Rb", "4d", 0.164, 0.325, 0], ["Cd", "1a", 0, 0, 0.5659], ["V", "1b", 0.5, 0.5, 0.5464], ["V", "4d", 0.1426, 0.6175, 0.5212], ["O", "1b", 0.5, 0.5, 0.2626], ["O", "2c", 0, 0.5, 0.6338], ["O", "4d", 0.1135, 0.7865, 0.624], ["O", "4d", 0.1415, 0.6155, 0.2285], ["O", "4d", 0.3097, 0.5529, 0.6354], ["Cl", "1a", 0, 0, 0.1016]], "relaxed_in": "r²SCAN", "starting_structure": "a measured one from the Crystallography Open Database", "slab": {"atoms": 130, "thickness_A": 21.1, "surface_cell": {"a": 10.71, "b": 10.71, "gamma": 74.3}}}, "values": {"mean_surface_energy_J_per_m2": null, "ionisation_energy_eV": null, "electron_affinity_eV": null}, "ground_state": {"method": "r²SCAN", "program": "dft", "energy_above_hull_meV_per_atom": 0, "magnetic_order": "none"}, "notes_on_the_results": {"notes": ["Those differ slightly, which adds to the error of any difference between the runs, and can by itself fail a check.", "As cut, the slab has an electric field inside, from a polar cut or from charge that passes between its sides, and it wasn't relaxed. Another termination of this face needn't have one. Such a field tilts a slab's levels, and makes its energy depend on its thickness. So its figures are unreliable, and none is given as a value.", "The cut breaks 17.2 Rb–O (2.89 to 3.76 Å), 1.8 Cd–O (2.23 Å), 1.8 V–O (1.87 Å), 0.9 Cd–Cl (2.99 Å) and 0.9 Rb–Cl (3.37 Å) bonds per nm², for the two new faces together."], "on_the_method": {"known_error": "None applies, since it gives no value."}}, "run_times": {"this_property": ["The learned potential PET-OMat, first guess at the structure, which DFT may not use (26 atoms): 13 s on 4 vCPUs (AMD EPYC).", "The learned potential PET-OMat, screening and relaxations of candidate slabs, 6 runs (at most 128 atoms): from 2.4 min (1 face) to 13 min (12 faces) on 16 vCPUs, summing to 33 min.", "r²SCAN single point, 2 runs (78 atoms, cell with vacuum): 10 min (9 k-points) and 37 min (36 k-points) on 16 vCPUs (Intel Xeon).", "r²SCAN single point, 6 runs (26 atoms): from 37 s (45 k-points) to 82 s (42 k-points) on 4 vCPUs (Intel Xeon), summing to 5.9 min.", "r²SCAN single point, 22 runs: from 47 s (78 atoms, 12 k-points, cell with vacuum) to 40 min (156 atoms, 24 k-points, cell with vacuum) on 16 vCPUs, summing to 3.4 h.", "r²SCAN single point with band energies, 2 runs (26 atoms, bands at 1 k-point): 22 s (16 k-points) and 36 s (36 k-points) on 4 vCPUs (Intel Xeon).", "HSE06 single point with band energies (26 atoms, 36 k-points, bands at 4 k-points): 89 s on 16 vCPUs (Intel Xeon).", "Together these used 76 vCPU-hours.", "These runs were for 9 cuts of its faces together."]}}